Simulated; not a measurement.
{"formula": "Sc3RhSi3", "space_group": "C2/m", "property": "orbital make-up of the electronic states", "method": {"name": "r²SCAN, with Löwdin's projections of the states", "program": "our DFT code", "known_error": "In our tests on 61 crystals, our DFT code and VASP agreed within 0.05 eV on a centre and 1 point on a share nine times in ten, but another choice of orbitals often changes a share by 10 to 60% of itself, and typically moves a centre by 0.1 eV, or by 0.3 for an early metal's d and 0.7 for a metal's p."}, "notes": ["Our DFT code projects the states on free atoms' orbitals, made orthogonal by Löwdin's method, and our own script averages over energy, so counts and shares are approximate.", "A shell's centre is the mean energy of the middle 80% of its filled states, over all its element's atoms, and its marks are the means around their 10% and 90% points. Its count includes its share of the bonds, so a formally empty shell has one too.", "Energies are from the Fermi level, and states are counted down to −12 eV, or −17 for Sc 3d and Si 3p. A shell may have gaps between its marks, so its centre is a mean and needn't be a level. Weight in a distant band can pull a mark far out, and the centre too.", "Densities of states are of both spins, and are converged to about 5%, except beside narrow peaks and in dips. Those at the Fermi level are averaged over about 0.1 eV, so beside a steep edge they take in its tail.", "The rest of the states lies in shells that aren't named, such as most elements' outer s, or in no orbital, as between the atoms. Most metals' empty p shells aren't projected on, so their neighbours' counts and shares take in part of that weight.", "The d shell of Sc is wide enough to take in part of the neighbours' states, so its weight in the filled states and at the Fermi level can be too high."], "caution": "The crystal's structure or ground state is in some doubt; see the notes after the results.", "structure": {"cell": {"a": 10.019, "b": 4.023, "c": 12.851, "beta": 110.37}, "sites": [["Sc", "4i", 0.0213, 0, 0.3754], ["Sc", "4i", 0.1013, 0, 0.9211], ["Sc", "4i", 0.2393, 0, 0.2257], ["Rh", "4i", 0.2559, 0, 0.5884], ["Si", "4i", 0.3728, 0, 0.4527], ["Si", "4i", 0.383, 0, 0.9253], ["Si", "4i", 0.4618, 0, 0.7649]], "relaxed_in": "r²SCAN", "starting_structure": "a calculated one from the Alexandria database"}, "values": {"filled_shells": {"Sc 3d": {"electrons_per_atom": 1.9, "centre_eV": -1.9, "lower_mark_eV": -5.9, "upper_mark_eV": -0.2}, "Rh 4d": {"electrons_per_atom": 8.4, "centre_eV": -3.3, "lower_mark_eV": -5.3, "upper_mark_eV": -1.4}, "Si 3p": {"electrons_per_atom": 3.1, "centre_eV": -3.25, "lower_mark_eV": -6.4, "upper_mark_eV": -1.0}}, "states_at_the_fermi_level_per_eV_per_atom": 0.48, "mean_states_per_eV_per_atom_in_ranges_from_the_fermi_level": {"−1.5 to 0 eV": 0.53, "−0.3 to 0 eV": 0.56, "0 to 0.3 eV": 0.46, "0 to 1.5 eV": 0.5}, "shares_at_the_fermi_level_percent": {"Sc 3d": 58, "Si 3p": 20, "Rh 4d": 15, "the rest": 8}, "states_at_the_fermi_level_per_eV_per_atom_of_its_element": {"Sc 3d": 0.64, "Rh 4d": 0.5, "Si 3p": 0.22}}, "ground_state": {"method": "r²SCAN", "program": "our DFT code", "energy_above_hull_meV_per_atom": 18, "magnetic_order": "none"}, "notes_on_the_results": {"notes": ["Within 1.5 eV of the Fermi level the density of states, per eV and atom and averaged over about 0.1 eV, is highest (0.80) at −0.35 eV. Within 1.5 eV of the Fermi level it is lowest (0.32) at −0.65 eV.", "The remaining notes are on the crystal's structure and ground state.", "The crystal lies 18 meV per atom above another structure of this formula, one from the Materials Project in space group Pnma."]}, "run_times": {"this_property": ["Our DFT code, r²SCAN single point with density of states (14 atoms, 10×10×10 k-mesh, 18×18×18 k-mesh for the density of states): 4.7 min on 16 vCPUs (AMD EPYC)."]}}